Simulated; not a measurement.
{"material": "monolayer ZrS₂ on Sn(101)", "family": "contacts to monolayer semiconductors", "design": {"channel": "ZrS2", "contact": "Sn", "face": "(101)"}, "system": "monolayer ZrS₂ on Sn(101)", "channel": "ZrS₂", "contact": "Sn", "contact_structure": "white tin", "contact_face": "(101)", "method": "One unstrained sheet on a slab of the contact, relaxed in r²SCAN+rVV10 by our DFT code, with 0.1 eV of Gaussian smearing, from a structure that the learned potential PET-MAD had chosen and relaxed. The free sheet's HSE06 band edges, with spin–orbit shifts from r²SCAN in VASP, are placed by the electrostatic potential at the sheet's innermost atoms. The values are the cells' weighted mean.", "check_against_measurements": {"summary": "Against published spectra of 18 monolayers on clean conductors (such as those of Bruix et al.), hole barriers were 0.20 eV off (root mean square, and 0.64 at worst), and the change from one channel to another 0.13 eV off, while three monolayer transistors' electron barriers (Xing et al. and Liu et al.) were 0.16 to 0.63 eV under the calculated ones. The change from one contact to another is much less sure: in those spectra it was 0.23 eV off, no better than predicting no change (0.20), and in devices, mostly of thicker flakes that were calculated as one sheet, it was 0.34 eV off against 0.42, a gain that rests on one laboratory's series, with only 5 of 14 large calculated changes measured at half their size or more. One more measured contact gave no result, as its relaxation didn't settle. A later comparison, with one spectrum each of MoSSe, WSSe, PtTe₂, phosphorene, arsenene and PbI₂ (such as that of Sakano et al.), was worse: their hole barriers were 0.38 eV off (0.73 for phosphorene), and a change of channel 0.41 eV, against 0.73 for predicting none. Beyond those, only the dichalcogenides of Mo and W, PtSe₂, InSe and GaSe were compared. The other properties, the metallic compounds and most of the other contacts weren't.", "properties": {"electron barrier": {"bar": "missed, with an error of 0.23 eV in a change of contact in spectra, against 0.20 for predicting no change, though it met the bar in devices and, over all the spectra, for a change of channel", "least_change_taken_as_resolved": "0.45 eV"}, "hole barrier": {"bar": "missed, with an error of 0.23 eV in a change of contact in spectra, against 0.20 for predicting no change, though it met the bar in devices and, over all the spectra, for a change of channel", "least_change_taken_as_resolved": "0.45 eV"}}, "failed": {"a barrier's change between two contacts, against spectra": "an error in a change of 0.23 eV, against a bar of 0.40 and 0.20 for predicting no change, though it beat that against devices"}}, "limits": "This is an ideal, clean and static contact to an undoped sheet, unlike a metal that is evaporated straight onto one. The free sheet's edges are moved rigidly, which leaves out the contact's screening of the gap and the mixing of their states. Barriers read from transistors can be far lower. Only pure Fe, Co and Ni have spin, and no charge density wave is looked for, though a contact's free top layer can relax into one. The sheet can shift one thin slab's work function by up to about 0.3 eV.", "caution": "Some of these results are doubtful; see the notes after them.", "definitions": "The electron barrier is the sheet's conduction edge less the Fermi level, and the hole barrier the Fermi level less its valence edge. The spacing is between the two facing planes of atoms. The work of separation parts the two without letting either relax.", "free_sheet": {"structure": "1T", "lattice_A": [3.678, 3.678], "ionisation_energy_eV": 7.059, "electron_affinity_eV": 5.073}, "values": {"electron_barrier_eV": 0.32, "hole_barrier_eV": 1.666, "work_function_of_slab_underside_eV": 4.288, "vacuum_level_change_on_adding_sheet_eV": 1.001, "rigid_work_of_separation_J_per_m2": 0.476, "spacing_between_outer_planes_A": 2.769}, "cells": [{"contact_thickness": "8 planes", "contact_strains": [-0.0037, -0.0188], "area_A2": 152.31, "weight": 0.5, "values": {"electron_barrier_eV": 0.324, "hole_barrier_eV": 1.662, "work_function_of_slab_underside_eV": 4.343, "vacuum_level_change_on_adding_sheet_eV": 0.954, "rigid_work_of_separation_J_per_m2": 0.475, "spacing_between_outer_planes_A": 2.802}, "largest_force_eV_per_A": 0.031, "structure_from_learned_potential": {"cell_A": [[-3.678, 12.741, 0.0], [-9.195, -9.556, 0.0], [0.0, 0.0, 28.786]], "symbols": ["Zr", "S", "S", "Zr", "S", "S", "Zr", "S", "S", "Zr", "S", "S", "Zr", "S", "S", "Zr", "S", "S", "Zr", "S", "S", "Zr", "S", "S", "Zr", "S", "S", "Zr", "S", "S", "Zr", "S", "S", "Zr", "S", "S", "Zr", "S", "S", "Sn", "Sn", "Sn", "Sn", "Sn", "Sn", "Sn", "Sn", "Sn", "Sn", "Sn", "Sn", "Sn", "Sn", "Sn", "Sn", "Sn", "Sn", "Sn", "Sn", "Sn", "Sn", "Sn", "Sn", "Sn", "Sn", "Sn", "Sn", "Sn", "Sn", "Sn", "Sn", "Sn", "Sn", "Sn", "Sn", "Sn", "Sn", "Sn", "Sn", "Sn", "Sn", "Sn", "Sn", "Sn", "Sn", "Sn", "Sn", "Sn", "Sn", "Sn", "Sn", "Sn", "Sn", "Sn", "Sn", "Sn", "Sn", "Sn", "Sn", "Sn", "Sn", "Sn", "Sn"], "positions_A": [[-15.837, -3.876, 20.328], [-15.852, -1.76, 21.772], [-13.998, -2.805, 18.871], [-17.687, -0.674, 20.359], [-17.684, 1.443, 21.78], [-15.847, 0.366, 18.87], [-19.53, 2.485, 20.34], [-19.529, 4.624, 21.748], [-17.669, 3.535, 18.858], [-14.013, -0.688, 20.358], [-13.989, 1.441, 21.775], [-12.172, 0.355, 18.853], [-15.837, 2.475, 20.354], [-15.852, 4.624, 21.752], [-14.005, 3.545, 18.858], [-17.693, 5.684, 20.328], [-17.698, 7.796, 21.768], [-15.859, 6.767, 18.861], [-12.152, 2.481, 20.329], [-12.17, 4.623, 21.737], [-10.33, 3.556, 18.838], [-14.02, 5.685, 20.328], [-14.009, 7.793, 21.773], [-12.191, 6.768, 18.854], [-15.848, 8.877, 20.363], [-15.846, 10.999, 21.786], [-14.013, 9.926, 18.88], [-8.485, 2.493, 20.311], [-8.5, 4.619, 21.736], [-6.648, 3.567, 18.846], [-10.333, 5.675, 20.307], [-10.331, 7.788, 21.758], [-8.488, 6.763, 18.85], [-12.174, 8.886, 20.364], [-12.169, 11.004, 21.78], [-10.334, 9.924, 18.87], [-14.018, 12.047, 20.34], [-13.993, 14.182, 21.756], [-12.162, 13.088, 18.842], [-9.01, -5.291, 16.033], [-8.816, -0.823, 15.958], [-8.575, 3.519, 16.033], [-4.668, -4.912, 16.077], [-4.478, -0.456, 16.007], [-4.176, 3.903, 16.0], [-3.975, 8.291, 16.005], [-0.12, -0.07, 16.076], [-5.969, 6.218, 15.359], [-5.752, 10.609, 15.413], [-1.804, 2.242, 15.319], [-10.79, -2.952, 15.443], [-10.584, 1.478, 15.361], [-10.324, 5.822, 15.316], [-6.439, -2.565, 15.492], [-6.192, 1.858, 15.338], [-7.925, -4.093, 13.274], [-7.695, 0.287, 13.274], [-7.465, 4.667, 13.274], [-3.557, -3.695, 13.274], [-3.327, 0.685, 13.274], [-3.097, 5.065, 13.274], [-2.867, 9.445, 13.274], [-8.155, -8.473, 13.274], [-4.905, 7.326, 12.642], [-0.997, -1.035, 12.642], [-9.962, -6.211, 12.642], [-9.733, -1.831, 12.642], [-9.503, 2.548, 12.642], [-5.595, -5.813, 12.642], [-5.365, -1.433, 12.642], [-5.135, 2.947, 12.642], [-6.884, -3.01, 10.403], [-6.654, 1.37, 10.403], [-6.424, 5.75, 10.403], [-2.516, -2.612, 10.403], [-2.286, 1.768, 10.403], [-2.056, 6.148, 10.403], [-11.022, 0.972, 10.403], [-7.114, -7.39, 10.403], [-3.864, 8.41, 9.7], [-9.152, -9.508, 9.7], [-8.922, -5.128, 9.7], [-8.692, -0.748, 9.7], [-8.462, 3.632, 9.7], [-4.554, -4.73, 9.7], [-4.324, -0.35, 9.7], [-4.094, 4.03, 9.7], [-5.843, -1.927, 7.633], [-5.613, 2.453, 7.633], [-5.383, 6.833, 7.633], [-1.475, -1.528, 7.633], [-1.245, 2.852, 7.633], [-10.211, -2.325, 7.633], [-9.981, 2.055, 7.633], [-6.073, -6.306, 7.633], [-2.824, 9.493, 7.0], [-8.111, -8.425, 7.0], [-7.881, -4.045, 7.0], [-7.651, 0.335, 7.0], [-7.421, 4.715, 7.0], [-3.513, -3.647, 7.0], [-3.283, 0.733, 7.0], [-3.053, 5.113, 7.0]]}, "structure_after_dft": {"cell_A": [[-3.678, 12.741, 0.0], [-9.195, -9.556, 0.0], [0.0, 0.0, 28.786]], "symbols": ["Zr", "S", "S", "Zr", "S", "S", "Zr", "S", "S", "Zr", "S", "S", "Zr", "S", "S", "Zr", "S", "S", "Zr", "S", "S", "Zr", "S", "S", "Zr", "S", "S", "Zr", "S", "S", "Zr", "S", "S", "Zr", "S", "S", "Zr", "S", "S", "Sn", "Sn", "Sn", "Sn", "Sn", "Sn", "Sn", "Sn", "Sn", "Sn", "Sn", "Sn", "Sn", "Sn", "Sn", "Sn", "Sn", "Sn", "Sn", "Sn", "Sn", "Sn", "Sn", "Sn", "Sn", "Sn", "Sn", "Sn", "Sn", "Sn", "Sn", "Sn", "Sn", "Sn", "Sn", "Sn", "Sn", "Sn", "Sn", "Sn", "Sn", "Sn", "Sn", "Sn", "Sn", "Sn", "Sn", "Sn", "Sn", "Sn", "Sn", "Sn", "Sn", "Sn", "Sn", "Sn", "Sn", "Sn", "Sn", "Sn", "Sn", "Sn", "Sn", "Sn"], "positions_A": [[-15.838, -3.872, 20.284], [-15.844, -1.758, 21.734], [-13.991, -2.803, 18.826], [-17.686, -0.67, 20.327], [-17.678, 1.453, 21.737], [-15.851, 0.365, 18.816], [-19.526, 2.488, 20.285], [-19.529, 4.633, 21.689], [-17.668, 3.535, 18.79], [-14.01, -0.687, 20.306], [-13.99, 1.446, 21.721], [-12.171, 0.353, 18.794], [-15.832, 2.483, 20.291], [-15.85, 4.627, 21.698], [-13.999, 3.557, 18.795], [-17.685, 5.689, 20.271], [-17.7, 7.791, 21.732], [-15.863, 6.784, 18.8], [-12.151, 2.489, 20.274], [-12.167, 4.624, 21.692], [-10.33, 3.569, 18.782], [-14.012, 5.686, 20.275], [-14.012, 7.789, 21.738], [-12.19, 6.787, 18.797], [-15.853, 8.881, 20.331], [-15.841, 11.007, 21.75], [-14.011, 9.924, 18.841], [-8.48, 2.498, 20.25], [-8.499, 4.612, 21.695], [-6.647, 3.582, 18.787], [-10.326, 5.679, 20.26], [-10.329, 7.786, 21.723], [-8.483, 6.776, 18.8], [-12.175, 8.891, 20.337], [-12.164, 11.015, 21.745], [-10.339, 9.922, 18.832], [-14.016, 12.049, 20.29], [-13.993, 14.192, 21.698], [-12.161, 13.081, 18.775], [-8.99, -5.292, 16.028], [-8.797, -0.818, 15.958], [-8.569, 3.525, 15.978], [-4.646, -4.886, 16.07], [-4.463, -0.438, 16.001], [-4.159, 3.916, 15.986], [-3.962, 8.316, 15.959], [-0.102, -0.06, 16.024], [-5.95, 6.227, 15.405], [-5.751, 10.629, 15.437], [-1.797, 2.26, 15.363], [-10.769, -2.936, 15.491], [-10.569, 1.467, 15.407], [-10.303, 5.839, 15.355], [-6.416, -2.529, 15.485], [-6.172, 1.872, 15.385], [-7.925, -4.093, 13.264], [-7.695, 0.287, 13.264], [-7.465, 4.667, 13.264], [-3.557, -3.695, 13.264], [-3.327, 0.685, 13.264], [-3.097, 5.065, 13.264], [-2.867, 9.445, 13.264], [-8.155, -8.473, 13.264], [-4.905, 7.326, 12.7], [-0.997, -1.035, 12.7], [-9.962, -6.211, 12.7], [-9.733, -1.831, 12.7], [-9.503, 2.548, 12.7], [-5.595, -5.813, 12.7], [-5.365, -1.433, 12.7], [-5.135, 2.947, 12.7], [-6.884, -3.01, 10.448], [-6.654, 1.37, 10.448], [-6.424, 5.75, 10.448], [-2.516, -2.612, 10.448], [-2.286, 1.768, 10.448], [-2.056, 6.148, 10.448], [-11.022, 0.972, 10.448], [-7.114, -7.39, 10.448], [-3.864, 8.41, 9.745], [-9.152, -9.508, 9.745], [-8.922, -5.128, 9.745], [-8.692, -0.748, 9.745], [-8.462, 3.632, 9.745], [-4.554, -4.73, 9.745], [-4.324, -0.35, 9.745], [-4.094, 4.03, 9.745], [-5.843, -1.927, 7.668], [-5.613, 2.453, 7.668], [-5.383, 6.833, 7.668], [-1.475, -1.528, 7.668], [-1.245, 2.852, 7.668], [-10.211, -2.325, 7.668], [-9.981, 2.055, 7.668], [-6.073, -6.306, 7.668], [-2.824, 9.493, 7.062], [-8.111, -8.425, 7.062], [-7.881, -4.045, 7.062], [-7.651, 0.335, 7.062], [-7.421, 4.715, 7.062], [-3.513, -3.647, 7.062], [-3.283, 0.733, 7.062], [-3.053, 5.113, 7.062]]}}, {"contact_thickness": "10 planes", "contact_strains": [-0.0037, -0.0188], "area_A2": 152.31, "weight": 0.5, "values": {"electron_barrier_eV": 0.317, "hole_barrier_eV": 1.669, "work_function_of_slab_underside_eV": 4.233, "vacuum_level_change_on_adding_sheet_eV": 1.048, "rigid_work_of_separation_J_per_m2": 0.477, "spacing_between_outer_planes_A": 2.737}, "largest_force_eV_per_A": 0.024, "structure_from_learned_potential": {"cell_A": [[-3.678, 12.741, 0.0], [-9.195, -9.556, 0.0], [0.0, 0.0, 31.573]], "symbols": ["Zr", "S", "S", "Zr", "S", "S", "Zr", "S", "S", "Zr", "S", "S", "Zr", "S", "S", "Zr", "S", "S", "Zr", "S", "S", "Zr", "S", "S", "Zr", "S", "S", "Zr", "S", "S", "Zr", "S", "S", "Zr", "S", "S", "Zr", "S", "S", "Sn", "Sn", "Sn", "Sn", "Sn", "Sn", "Sn", "Sn", "Sn", "Sn", "Sn", "Sn", "Sn", "Sn", "Sn", "Sn", "Sn", "Sn", "Sn", "Sn", "Sn", "Sn", "Sn", "Sn", "Sn", "Sn", "Sn", "Sn", "Sn", "Sn", "Sn", "Sn", "Sn", "Sn", "Sn", "Sn", "Sn", "Sn", "Sn", "Sn", "Sn", "Sn", "Sn", "Sn", "Sn", "Sn", "Sn", "Sn", "Sn", "Sn", "Sn", "Sn", "Sn", "Sn", "Sn", "Sn", "Sn", "Sn", "Sn", "Sn", "Sn", "Sn", "Sn", "Sn", "Sn", "Sn", "Sn", "Sn", "Sn", "Sn", "Sn", "Sn", "Sn", "Sn", "Sn", "Sn", "Sn", "Sn", "Sn", "Sn"], "positions_A": [[-15.835, -3.867, 23.112], [-15.853, -1.752, 24.556], [-13.996, -2.795, 21.652], [-17.688, -0.664, 23.144], [-17.683, 1.45, 24.568], [-15.846, 0.375, 21.651], [-19.532, 2.49, 23.129], [-19.529, 4.63, 24.537], [-17.671, 3.541, 21.644], [-14.014, -0.68, 23.143], [-13.988, 1.449, 24.561], [-12.17, 0.362, 21.636], [-15.837, 2.481, 23.14], [-15.852, 4.63, 24.538], [-14.006, 3.552, 21.641], [-17.695, 5.693, 23.117], [-17.698, 7.805, 24.555], [-15.864, 6.775, 21.645], [-12.15, 2.487, 23.115], [-12.171, 4.63, 24.522], [-10.326, 3.564, 21.622], [-14.022, 5.692, 23.114], [-14.01, 7.8, 24.559], [-12.194, 6.774, 21.637], [-15.849, 8.887, 23.15], [-15.848, 11.007, 24.573], [-14.014, 9.933, 21.664], [-8.485, 2.501, 23.101], [-8.499, 4.629, 24.523], [-6.648, 3.575, 21.631], [-10.333, 5.682, 23.095], [-10.331, 7.796, 24.543], [-8.489, 6.771, 21.632], [-12.174, 8.895, 23.15], [-12.17, 11.01, 24.569], [-10.336, 9.932, 21.652], [-14.02, 12.054, 23.13], [-13.994, 14.19, 24.544], [-12.162, 13.094, 21.629], [-8.982, -5.273, 18.861], [-8.791, -0.789, 18.788], [-8.547, 3.55, 18.873], [-4.64, -4.898, 18.922], [-4.46, -0.427, 18.835], [-4.142, 3.927, 18.831], [-3.948, 8.32, 18.851], [-0.1, -0.038, 18.913], [-5.942, 6.244, 18.149], [-5.728, 10.636, 18.202], [-1.781, 2.263, 18.104], [-10.767, -2.93, 18.24], [-10.56, 1.51, 18.147], [-10.298, 5.847, 18.101], [-6.417, -2.548, 18.29], [-6.171, 1.883, 18.124], [-7.925, -4.093, 16.095], [-7.695, 0.287, 16.095], [-7.465, 4.667, 16.095], [-3.557, -3.695, 16.095], [-3.327, 0.685, 16.095], [-3.097, 5.065, 16.095], [-2.867, 9.445, 16.095], [-8.155, -8.473, 16.095], [-4.905, 7.326, 15.418], [-0.997, -1.035, 15.418], [-9.962, -6.211, 15.418], [-9.733, -1.831, 15.418], [-9.503, 2.548, 15.418], [-5.595, -5.813, 15.418], [-5.365, -1.433, 15.418], [-5.135, 2.947, 15.418], [-6.884, -3.01, 13.3], [-6.654, 1.37, 13.3], [-6.424, 5.75, 13.3], [-2.516, -2.612, 13.3], [-2.286, 1.768, 13.3], [-2.056, 6.148, 13.3], [-11.022, 0.972, 13.3], [-7.114, -7.39, 13.3], [-3.864, 8.41, 12.55], [-9.152, -9.508, 12.55], [-8.922, -5.128, 12.55], [-8.692, -0.748, 12.55], [-8.462, 3.632, 12.55], [-4.554, -4.73, 12.55], [-4.324, -0.35, 12.55], [-4.094, 4.03, 12.55], [-5.843, -1.927, 10.394], [-5.613, 2.453, 10.394], [-5.383, 6.833, 10.394], [-1.475, -1.528, 10.394], [-1.245, 2.852, 10.394], [-10.211, -2.325, 10.394], [-9.981, 2.055, 10.394], [-6.073, -6.306, 10.394], [-2.824, 9.493, 9.708], [-8.111, -8.425, 9.708], [-7.881, -4.045, 9.708], [-7.651, 0.335, 9.708], [-7.421, 4.715, 9.708], [-3.513, -3.647, 9.708], [-3.283, 0.733, 9.708], [-3.053, 5.113, 9.708], [-4.802, -0.843, 7.637], [-4.572, 3.536, 7.637], [-4.342, 7.916, 7.637], [-0.434, -0.445, 7.637], [-9.4, -5.621, 7.637], [-9.17, -1.242, 7.637], [-8.94, 3.138, 7.637], [-5.032, -5.223, 7.637], [-10.978, 1.02, 7.0], [-7.07, -7.341, 7.0], [-6.84, -2.962, 7.0], [-6.61, 1.418, 7.0], [-6.38, 5.798, 7.0], [-2.472, -2.563, 7.0], [-2.242, 1.816, 7.0], [-2.013, 6.196, 7.0]]}, "structure_after_dft": {"cell_A": [[-3.678, 12.741, 0.0], [-9.195, -9.556, 0.0], [0.0, 0.0, 31.573]], "symbols": ["Zr", "S", "S", "Zr", "S", "S", "Zr", "S", "S", "Zr", "S", "S", "Zr", "S", "S", "Zr", "S", "S", "Zr", "S", "S", "Zr", "S", "S", "Zr", "S", "S", "Zr", "S", "S", "Zr", "S", "S", "Zr", "S", "S", "Zr", "S", "S", "Sn", "Sn", "Sn", "Sn", "Sn", "Sn", "Sn", "Sn", "Sn", "Sn", "Sn", "Sn", "Sn", "Sn", "Sn", "Sn", "Sn", "Sn", "Sn", "Sn", "Sn", "Sn", "Sn", "Sn", "Sn", "Sn", "Sn", "Sn", "Sn", "Sn", "Sn", "Sn", "Sn", "Sn", "Sn", "Sn", "Sn", "Sn", "Sn", "Sn", "Sn", "Sn", "Sn", "Sn", "Sn", "Sn", "Sn", "Sn", "Sn", "Sn", "Sn", "Sn", "Sn", "Sn", "Sn", "Sn", "Sn", "Sn", "Sn", "Sn", "Sn", "Sn", "Sn", "Sn", "Sn", "Sn", "Sn", "Sn", "Sn", "Sn", "Sn", "Sn", "Sn", "Sn", "Sn", "Sn", "Sn", "Sn", "Sn", "Sn"], "positions_A": [[-15.842, -3.865, 23.02], [-15.847, -1.748, 24.471], [-13.99, -2.793, 21.56], [-17.691, -0.662, 23.064], [-17.683, 1.457, 24.482], [-15.847, 0.376, 21.557], [-19.532, 2.499, 23.032], [-19.527, 4.642, 24.436], [-17.669, 3.541, 21.531], [-14.017, -0.677, 23.056], [-13.995, 1.453, 24.476], [-12.17, 0.363, 21.542], [-15.839, 2.491, 23.043], [-15.849, 4.638, 24.446], [-14.0, 3.559, 21.545], [-17.685, 5.698, 23.02], [-17.704, 7.804, 24.476], [-15.866, 6.788, 21.541], [-12.154, 2.496, 23.035], [-12.164, 4.634, 24.444], [-10.334, 3.569, 21.526], [-14.01, 5.69, 23.023], [-14.015, 7.803, 24.478], [-12.195, 6.786, 21.539], [-15.859, 8.89, 23.069], [-15.843, 11.014, 24.494], [-14.013, 9.937, 21.576], [-8.481, 2.509, 23.0], [-8.499, 4.621, 24.442], [-6.646, 3.586, 21.525], [-10.324, 5.684, 23.0], [-10.332, 7.799, 24.455], [-8.486, 6.777, 21.536], [-12.184, 8.9, 23.074], [-12.165, 11.02, 24.486], [-10.338, 9.936, 21.566], [-14.024, 12.06, 23.039], [-13.989, 14.199, 24.45], [-12.163, 13.088, 21.516], [-8.996, -5.298, 18.82], [-8.84, -0.822, 18.768], [-8.583, 3.507, 18.799], [-4.643, -4.911, 18.858], [-4.522, -0.473, 18.772], [-4.166, 3.893, 18.803], [-3.977, 8.303, 18.81], [-0.142, -0.084, 18.819], [-5.941, 6.215, 18.146], [-5.783, 10.592, 18.219], [-1.807, 2.252, 18.11], [-10.805, -2.954, 18.243], [-10.592, 1.471, 18.156], [-10.303, 5.823, 18.106], [-6.483, -2.592, 18.314], [-6.195, 1.87, 18.13], [-7.925, -4.093, 16.105], [-7.695, 0.287, 16.105], [-7.465, 4.667, 16.105], [-3.557, -3.695, 16.105], [-3.327, 0.685, 16.105], [-3.097, 5.065, 16.105], [-2.867, 9.445, 16.105], [-8.155, -8.473, 16.105], [-4.905, 7.326, 15.438], [-0.997, -1.035, 15.438], [-9.962, -6.211, 15.438], [-9.733, -1.831, 15.438], [-9.503, 2.548, 15.438], [-5.595, -5.813, 15.438], [-5.365, -1.433, 15.438], [-5.135, 2.947, 15.438], [-6.884, -3.01, 13.314], [-6.654, 1.37, 13.314], [-6.424, 5.75, 13.314], [-2.516, -2.612, 13.314], [-2.286, 1.768, 13.314], [-2.056, 6.148, 13.314], [-11.022, 0.972, 13.314], [-7.114, -7.39, 13.314], [-3.864, 8.41, 12.631], [-9.152, -9.508, 12.631], [-8.922, -5.128, 12.631], [-8.692, -0.748, 12.631], [-8.462, 3.632, 12.631], [-4.554, -4.73, 12.631], [-4.324, -0.35, 12.631], [-4.094, 4.03, 12.631], [-5.843, -1.927, 10.496], [-5.613, 2.453, 10.496], [-5.383, 6.833, 10.496], [-1.475, -1.528, 10.496], [-1.245, 2.852, 10.496], [-10.211, -2.325, 10.496], [-9.981, 2.055, 10.496], [-6.073, -6.306, 10.496], [-2.824, 9.493, 9.762], [-8.111, -8.425, 9.762], [-7.881, -4.045, 9.762], [-7.651, 0.335, 9.762], [-7.421, 4.715, 9.762], [-3.513, -3.647, 9.762], [-3.283, 0.733, 9.762], [-3.053, 5.113, 9.762], [-4.802, -0.843, 7.746], [-4.572, 3.536, 7.746], [-4.342, 7.916, 7.746], [-0.434, -0.445, 7.746], [-9.4, -5.621, 7.746], [-9.17, -1.242, 7.746], [-8.94, 3.138, 7.746], [-5.032, -5.223, 7.746], [-10.978, 1.02, 7.099], [-7.07, -7.341, 7.099], [-6.84, -2.962, 7.099], [-6.61, 1.418, 7.099], [-6.38, 5.798, 7.099], [-2.472, -2.563, 7.099], [-2.242, 1.816, 7.099], [-2.013, 6.196, 7.099]]}}], "notes_on_the_results": {"known_limit": "For monolayer ZrS₂ on Sn(101), the barriers depend on where in the sheet its HSE06 edges are lined up. If r²SCAN+rVV10's potential is read at the face that is away from the contact, in place of the innermost atoms, the electron barrier is about 0.13 eV lower, and the hole barrier as much higher, which is 6% of the sheet's gap. Which reading is the better is untested here, so that is an uncertainty, and not a correction. Both come from the same runs of our DFT code, and differ because the contact doesn't shift the potential evenly through the sheet."}, "run_times": ["starting structure from the learned potential PET-MAD, 2 runs (103 to 119 atoms): 48 to 62 s each on 16 vCPUs (AMD EPYC).", "r²SCAN+rVV10 relaxation in our DFT code, 2 runs (103 to 119 atoms): 159 to 544 s each on 60 vCPUs (AMD EPYC).", "r²SCAN+rVV10 single point in our DFT code, 2 runs (103 to 119 atoms): 209 to 294 s each on 60 vCPUs (AMD EPYC, Intel Xeon).", "r²SCAN+rVV10 single points on the whole and its two parts in our DFT code, 2 runs (103 to 119 atoms): 188 to 270 s each on 60 vCPUs (AMD EPYC)."]}